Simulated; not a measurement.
{"formula": "Dy2Pt9Ge3", "space_group": "C2/c", "property": "orbital make-up of the electronic states", "method": {"name": "r²SCAN, with Löwdin's projections of the states", "program": "our DFT code", "known_error": "In our tests on 61 crystals, our DFT code and VASP agreed within 0.05 eV on a centre and 1 point on a share nine times in ten, but another choice of orbitals often changes a share by 10 to 60% of itself, and typically moves a centre by 0.1 eV, or by 0.3 for an early metal's d and 0.7 for a metal's p."}, "notes": ["Our DFT code projects the states on free atoms' orbitals, made orthogonal by Löwdin's method, and our own script averages over energy, so counts and shares are approximate.", "A shell's centre is the mean energy of the middle 80% of its filled states, over all its element's atoms, and its marks are the means around their 10% and 90% points. Its count includes its share of the bonds, so a formally empty shell has one too.", "Energies are from the Fermi level, and states are counted down to −12 eV, or −17 for Dy 5d, Ge 4s and Ge 4p. A shell may have gaps between its marks, so its centre is a mean and needn't be a level. Weight in a distant band can pull a mark far out, and the centre too.", "Densities of states are of both spins, and are converged to about 5%, except beside narrow peaks and in dips. Those at the Fermi level are averaged over about 0.1 eV, so beside a steep edge they take in its tail.", "The rest of the states lies in shells that aren't named, such as most elements' outer s, or in no orbital, as between the atoms. Most metals' empty p shells aren't projected on, so their neighbours' counts and shares take in part of that weight.", "The d shell of Dy is wide enough to take in part of the neighbours' states, so its weight in the filled states and at the Fermi level can be too high.", "These states are calculated without spin–orbit coupling, which would split Pt 5d.", "The remaining notes are on the crystal's structure and ground state.", "Dy is calculated as trivalent, with its 4f electrons held in the core, so their moment and levels are left out. Its PAW file is pslibrary's, regenerated with an added f projector that was set by agreement with VASP.", "The ground state's values with spin–orbit coupling are our DFT code's without it, plus the changes that VASP finds in r²SCAN, since our DFT code can't add it with our PAW files that hold 4f electrons in the core."], "structure": {"cell": {"a": 13.406, "b": 7.776, "c": 10.052, "beta": 116.72}, "sites": [["Dy", "8f", 0.1688, 0.0851, 0.2515], ["Pt", "4e", 0, 0.3654, 0.25], ["Pt", "8f", 0.0598, 0.0832, 0.9248], ["Pt", "8f", 0.1058, 0.307, 0.7423], ["Pt", "8f", 0.1138, 0.4112, 0.0792], ["Pt", "8f", 0.2227, 0.4186, 0.4208], ["Ge", "4c", 0.25, 0.25, 0], ["Ge", "8f", 0.0899, 0.2286, 0.4974]], "relaxed_in": "r²SCAN", "starting_structure": "a calculated one from the Materials Project"}, "values": {"filled_shells": {"Dy 5d": {"electrons_per_atom": 2.1, "centre_eV": -3.64, "lower_mark_eV": -7.7, "upper_mark_eV": -0.9}, "Pt 5d": {"electrons_per_atom": 9.0, "centre_eV": -3.67, "lower_mark_eV": -6.0, "upper_mark_eV": -1.6}, "Ge 4s": {"electrons_per_atom": 1.4, "centre_eV": -10.04, "lower_mark_eV": -11.5, "upper_mark_eV": -2.9}, "Ge 4p": {"electrons_per_atom": 2.8, "centre_eV": -5.02, "lower_mark_eV": -7.4, "upper_mark_eV": -1.2}}, "states_at_the_fermi_level_per_eV_per_atom": 0.33, "mean_states_per_eV_per_atom_in_ranges_from_the_fermi_level": {"−1.5 to 0 eV": 0.45, "−0.3 to 0 eV": 0.35, "0 to 0.3 eV": 0.43, "0 to 1.5 eV": 0.4}, "shares_at_the_fermi_level_percent": {"Pt 5d": 53, "Ge 4p": 17, "Dy 5d": 11, "Ge 4s": 4, "the rest": 15}, "states_at_the_fermi_level_per_eV_per_atom_of_its_element": {"Dy 5d": 0.26, "Pt 5d": 0.27, "Ge 4s": 0.063, "Ge 4p": 0.27}}, "ground_state": {"method": "r²SCAN", "program": "our DFT code", "energy_above_hull_meV_per_atom": 12, "magnetic_order_without_4f_moments": "none"}, "notes_on_the_results": {"notes": ["Within 1.5 eV of the Fermi level the density of states, per eV and atom and averaged over about 0.1 eV, is highest (0.87) at the lower end of that range. Within 1.5 eV of the Fermi level it is lowest (0.27) at +0.60 eV."]}, "run_times": {"this_property": ["Our DFT code, r²SCAN single point with density of states (28 atoms, 6×6×6 k-mesh, 11×11×11 k-mesh for the density of states): 9.0 min on 16 vCPUs (Intel Xeon)."]}}